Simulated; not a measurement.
{"formula": "La10Se19", "space_group": "P4_2/n", "property": "electric field gradients and quadrupole couplings", "method": {"name": "r²SCAN+rVV10", "program": "dft", "known_error": "In our tests on 74 crystals, 83 quadrupole couplings of various elements lay typically 10% from the measured ones, and within 25% four times in five, though small ones can be far off."}, "notes": ["The gradients are for atoms at rest. Vzz is the tensor's principal value of largest size. A coupling is the size of eQVzz/h, for the isotope's tabulated quadrupole moment Q (Stone, IAEA, INDC(NDS)-0833, 2021). A site's number counts its element's sites in the structure's order."], "caution": "The crystal's structure or ground state is in some doubt; see the notes after the results.", "structure": {"origin_choice": 2, "cell": {"a": 9.462, "c": 17.107}, "sites": [["La", "4e", 0.75, 0.25, 0.1153], ["La", "8g", 0.043, 0.1528, 0.3795], ["La", "8g", 0.0543, 0.1482, 0.8964], ["Se", "2a", 0.25, 0.25, 0.25], ["Se", "4e", 0.75, 0.25, 0.4341], ["Se", "8g", 0.028, 0.6786, 0.2504], ["Se", "8g", 0.0486, 0.1522, 0.0736], ["Se", "8g", 0.0525, 0.1488, 0.5631], ["Se", "8g", 0.0708, 0.6145, 0.7492]], "relaxed_in": "r²SCAN+rVV10", "starting_structure": "a calculated one from the Materials Project"}, "values": {"sites": {"La1": {"Vzz_1e21_V_per_m2": 2.14, "asymmetry": 0.07, "Vzz_axis": "at right angles to c", "isotope": "139La", "quadrupole_coupling_size_MHz": 10.7, "highest_NQR_line_MHz": 2.29}, "La2": {"Vzz_1e21_V_per_m2": -4.92, "asymmetry": 0.5, "Vzz_axis": "at 37° to its shortest bond (to Se)", "isotope": "139La", "quadrupole_coupling_size_MHz": 24.5, "highest_NQR_line_MHz": 5.11}, "La3": {"Vzz_1e21_V_per_m2": 6.45, "asymmetry": 0.79, "Vzz_axis": "at 54° to its shortest bond (to Se)", "isotope": "139La", "quadrupole_coupling_size_MHz": 32.1, "highest_NQR_line_MHz": 6.42}, "Se1": {"Vzz_1e21_V_per_m2": -5.0, "asymmetry": 0.0}, "Se2": {"Vzz_1e21_V_per_m2": -5.09, "asymmetry": 0.2}, "Se3": {"Vzz_1e21_V_per_m2": 55.8, "asymmetry": 0.19}, "Se4": {"Vzz_1e21_V_per_m2": -6.5, "asymmetry": 0.07}, "Se5": {"Vzz_1e21_V_per_m2": -4.87, "asymmetry": 0.11}, "Se6": {"Vzz_1e21_V_per_m2": 34.9, "asymmetry": 0.24}}}, "ground_state": {"method": "r²SCAN+rVV10", "program": "dft", "energy_above_hull_meV_per_atom": 0, "magnetic_order": "none"}, "notes_on_the_results": {"notes": ["The remaining notes are on the crystal's structure and ground state.", "At its size, the gap in r²SCAN+rVV10 is typically 20 to 40% too narrow, by our tests, and can be under half the real one."]}, "run_times": {"this_property": ["r²SCAN+rVV10 single point with electric field gradients (58 atoms, 36 k-points): 57 s on 16 vCPUs (AMD EPYC)."]}}